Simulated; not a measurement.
{"formula": "Cs3ZnCl5", "space_group": "I4/mcm", "property": "electronic permittivity and Born charges", "method": {"name": "HSE06 perturbation theory, with the ions held, on the structure from r²SCAN+rVV10", "program": "dft", "known_error": "In our tests of HSE06 on 19 crystals without moments, the electronic permittivity was typically 2% from the measured one, and at worst 35% too low."}, "notes": ["Those differ slightly, which adds to the error of any difference between the runs, and can by itself fail a check.", "The indices and the reflectance, at normal incidence, hold well below the gap and above the vibrations, and the polarisability is by Clausius and Mossotti's relation. A single permittivity is a mean over directions, and the single index and the reflectance follow from the mean electronic permittivity. The principal indices are listed lowest first, and the birefringence is their spread.", "Tensors have x along a and y in the plane of a and b, and a Born tensor is that of the atom at its site's listed position, with a row for each direction of the field. An element's sites are numbered in the structure's order.", "The structure's stability wasn't tested in HSE06.", "The remaining notes are on the crystal's structure and ground state.", "The gap of a halide in r²SCAN+rVV10 is typically 25 to 35% too narrow, by our tests."], "caution": "Some of these results are doubtful; see the notes after them.", "structure": {"cell": {"a": 9.095, "c": 14.392}, "sites": [["Cs", "4a", 0, 0, 0.25], ["Cs", "8h", 0.161, 0.661, 0], ["Zn", "4b", 0, 0.5, 0.25], ["Cl", "4c", 0, 0, 0], ["Cl", "16l", 0.1423, 0.6423, 0.342]], "relaxed_in": "r²SCAN+rVV10", "starting_structure": "a measured one from the Crystallography Open Database"}, "values": {"electronic_permittivity": 2.59, "refractive_index": 1.61, "principal_refractive_indices": [1.608, 1.608, 1.609], "birefringence": 0.002, "reflectance_below_the_gap": 0.054, "electronic_polarisability_Å3_per_formula_unit": 24.6, "electronic_permittivity_tensor": [[2.59, 0, 0], [0, 2.59, 0], [0, 0, 2.59]], "born_charges_e": [{"site": "Cs1", "mean": 1.31, "tensor": [[1.29, 0, 0], [0, 1.29, 0], [0, 0, 1.33]]}, {"site": "Cs2", "mean": 1.31, "tensor": [[1.33, -0.02, 0], [-0.02, 1.33, 0], [0, 0, 1.26]]}, {"site": "Zn", "mean": 1.86, "tensor": [[1.79, 0, 0], [0, 1.79, 0], [0, 0, 1.99]]}, {"site": "Cl1", "mean": -1.29, "tensor": [[-1.32, 0.06, 0], [-0.06, -1.32, 0], [0, 0, -1.22]]}, {"site": "Cl2", "mean": -1.12, "tensor": [[-1.11, -0.21, -0.21], [-0.21, -1.11, -0.21], [-0.22, -0.22, -1.16]]}]}, "ground_state": {"method": "r²SCAN+rVV10", "program": "dft", "energy_above_hull_meV_per_atom": 0, "magnetic_order": "none"}, "notes_on_the_results": {"notes": ["The field's k-mesh was a little too coarse. So HSE06's response is corrected by two thirds of the change that r²SCAN shows from that mesh to a converged one, since HSE06's electronic permittivity changed by about that share in our tests. Uncorrected, the mean electronic permittivity is 2.58."]}, "run_times": {"this_property": ["HSE06 single point (18 atoms, 9 k-points): 14 s on 16 vCPUs (AMD EPYC).", "HSE06 DFPT permittivity and Born charges with their ground state (18 atoms, 9 k-points): 7.5 min on 32 vCPUs (AMD EPYC).", "r²SCAN DFPT permittivity and Born charges with their ground state (18 atoms, 9 k-points): 34 s on 16 vCPUs (AMD EPYC).", "r²SCAN DFPT permittivity and Born charges with their ground state (18 atoms, 16 k-points, further k-points of its own for the field's response): 32 s on 16 vCPUs (AMD EPYC).", "Together these used 4.4 vCPU-hours."]}}